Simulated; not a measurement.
{"formula": "Ba2MgMo4(P2O7)4", "space_group": "P1", "property": "orbital make-up of the electronic states", "method": {"name": "r²SCAN+U (U = 2.7 eV on Mo), with Löwdin's projections of the states", "program": "our DFT code", "known_error": "In our tests on eleven compounds of Cr to Ni, VASP's U, which acts on other orbitals than our DFT code's, gave the d states 1 to 9 points more of the valence edge, in one made the lowest empty state another band's, and moved the d states' centre up by up to 0.4 eV and the anion's p down by up to 0.6 in the five where those were compared, while another choice of orbitals often changes a share by 10 to 60% of itself."}, "notes": ["Our DFT code projects the states on free atoms' orbitals, made orthogonal by Löwdin's method, and our own script averages over energy, so counts and shares are approximate.", "A shell's centre is the mean energy of the middle 80% of its filled states, over all its element's atoms, and its marks are the means around their 10% and 90% points. Its count includes its share of the bonds, so a formally empty shell has one too.", "What a shell has below the lowest energy that is counted, as in the 2s bands of N, O and F, is left out, so its count can be short.", "Energies are from the valence-band top, and states are counted down to −12 eV, or −17 for Ba 5p. A shell may have gaps between its marks, so its centre is a mean and needn't be a level. Weight in a distant band can pull a mark far out, and the centre too.", "The U lowers the filled states of the shell that it acts on and raises the empty ones, so these figures depend on its size.", "The shares of the highest filled and the lowest empty state are means over any states that are degenerate with them. Those within 0.3 eV can differ, since a flatter band nearby can outweigh that state.", "The rest of the states lies in shells that aren't named, such as most elements' outer s, or in no orbital, as between the atoms. At the lowest empty state it is so large that the named shells are a poor description. Most metals' empty p shells aren't projected on, so their neighbours' counts and shares take in part of that weight.", "The empty d shell of Ba is projected on for the shares, and not for the counts.", "The d shell of Ba is wide enough to take in part of the neighbours' states, so its weight in the filled states can be too high.", "These states are calculated without spin–orbit coupling, which would split Ba 5p.", "The remaining notes are on the crystal's structure and ground state.", "The gap in r²SCAN+U may be too narrow, but a U on Mo or W can also open a gap in a crystal that is really a metal.", "r²SCAN+U can choose the wrong magnetic order, or give one to a crystal that really has none."], "caution": "The crystal's structure or ground state is in some doubt; see the notes after the results.", "values": {"filled_shells": {"Ba 5p": {"electrons_per_atom": 6.0, "centre_eV": -12.84, "lower_mark_eV": -13.1, "upper_mark_eV": -11.9}, "Mo 4d": {"electrons_per_atom": 4.2, "centre_eV": -2.69, "lower_mark_eV": -7.2, "upper_mark_eV": -0.6}, "P 3p": {"electrons_per_atom": 1.0, "centre_eV": -7.26, "lower_mark_eV": -9.1, "upper_mark_eV": -4.3}, "O 2p": {"electrons_per_atom": 4.9, "centre_eV": -5.19, "lower_mark_eV": -8.3, "upper_mark_eV": -2.9}}, "shares_within_0.3_eV_of_the_valence_band_top_percent": {"Mo 4d": 71, "O 2p": 17, "P 3p": 1, "the rest": 10}, "shares_within_0.3_eV_of_the_conduction_band_bottom_percent": {"Mo 4d": 71, "O 2p": 9, "P 3p": 2, "Ba 5d": 2, "the rest": 16}, "shares_of_the_highest_filled_state_percent": {"Mo 4d": 72, "O 2p": 16, "P 3p": 1, "the rest": 11}, "shares_of_the_lowest_empty_state_percent": {"Mo 4d": 21, "O 2p": 5, "Ba 5d": 3, "P 3p": 1, "the rest": 69}, "other_spins_edge_below_the_valence_band_top_eV": 0.27, "other_spins_edge_above_the_conduction_band_bottom_eV": 0.16, "top_and_bottom_have_opposite_spins": true}, "structure": {"cell": {"a": 7.927, "b": 7.99, "c": 10.028, "alpha": 75.96, "beta": 77.59, "gamma": 83.71}, "sites": [["Ba", "1a", 0.0048, -0.01, 0.0119], ["Ba", "1a", 0.4876, 0.4973, 0.5512], ["Mg", "1a", 0.1028, 0.9001, 0.4397], ["Mo", "1a", 0.0041, 0.4783, 0.512], ["Mo", "1a", 0.0073, 0.4811, 0.0274], ["Mo", "1a", 0.4702, 0.0354, 0.2662], ["Mo", "1a", 0.5506, 0.9215, 0.782], ["P", "1a", 0.1967, 0.7777, 0.7352], ["P", "1a", 0.2742, 0.1257, 0.5874], ["P", "1a", 0.2959, 0.6851, 0.2322], ["P", "1a", 0.3635, 0.2203, 0.9583], ["P", "1a", 0.6548, 0.7469, 0.0897], ["P", "1a", 0.7274, 0.2706, 0.8088], ["P", "1a", 0.7572, 0.8614, 0.4764], ["P", "1a", 0.7956, 0.2375, 0.3173], ["O", "1a", 0.0624, 0.718, 0.8638], ["O", "1a", 0.1606, 0.9886, 0.7087], ["O", "1a", 0.173, 0.7327, 0.6015], ["O", "1a", 0.1904, 0.2986, 0.6059], ["O", "1a", 0.1994, 0.3187, 0.9212], ["O", "1a", 0.2159, 0.6947, 0.1102], ["O", "1a", 0.2424, 0.5487, 0.3656], ["O", "1a", 0.2597, 0.0824, 0.4483], ["O", "1a", 0.273, 0.8664, 0.2727], ["O", "1a", 0.3705, 0.04, 0.9281], ["O", "1a", 0.3764, 0.2145, 0.1078], ["O", "1a", 0.3839, 0.7403, 0.7513], ["O", "1a", 0.4589, 0.109, 0.6106], ["O", "1a", 0.5031, 0.6457, 0.2048], ["O", "1a", 0.519, 0.3234, 0.8503], ["O", "1a", 0.5973, 0.8548, 0.4184], ["O", "1a", 0.6293, 0.7405, 0.9468], ["O", "1a", 0.6222, 0.2166, 0.2854], ["O", "1a", 0.6435, 0.9321, 0.1132], ["O", "1a", 0.7294, 0.8152, 0.6334], ["O", "1a", 0.7373, 0.0861, 0.7871], ["O", "1a", 0.772, 0.4047, 0.6713], ["O", "1a", 0.7843, 0.3731, 0.3989], ["O", "1a", 0.8231, 0.6584, 0.1243], ["O", "1a", 0.8198, 0.2792, 0.9214], ["O", "1a", 0.8442, 0.0476, 0.4238], ["O", "1a", 0.914, 0.7512, 0.4178], ["O", "1a", 0.9457, 0.2418, 0.1935]], "relaxed_in": "r²SCAN+U (U = 2.7 eV on Mo)", "starting_structure": "a calculated one from the Materials Project"}, "ground_state": {"method": "r²SCAN+U", "program": "our DFT code", "energy_above_hull_meV_per_atom": 88, "magnetic_order": "ferrimagnetic", "kind_of_order_is_decided_in_this_method": false}, "notes_on_the_results": {"notes": ["The highest energy at which Ba 5p holds most of the states is −12.57 eV, and the next band begins 0.25 eV above that.", "The remaining notes are on the crystal's structure and ground state.", "The lowest calculated mixture of competing phases rests on the fitted energy of Mo, with which that metal's compounds are usually off by 0.1 eV for each of its atoms, and seldom by over 0.3. Alloys and other metal-rich compounds of Mo are left out in r²SCAN+U, and one of them might lower the mixture.", "The magnetic order is undecided, since the lowest states are too close to rank with confidence.", "The electrons with a U may settle in several states, and this is the lowest that a search found in this cell."]}, "run_times": {"this_property": ["Our DFT code, r²SCAN+U single point with density of states, 2 runs (43 atoms, 48 k-points, 294-point k-mesh for the density of states, spin-polarised): 12 to 18 min each on 16 vCPUs.", "Of these, the runs added for the analysis of the shells (methods run: r²SCAN+U) used 4.8 vCPU-hours.", "Of these, the runs added for the analysis of the band edges (methods run: r²SCAN+U) used 3.2 vCPU-hours.", "A calculation may also rest on runs that weren't added for it."]}}